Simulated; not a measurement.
{"series": "Selective deposition: each inhibitor on Si(100)-(2×1), with one H on each dimer atom", "what_changes": "the inhibitor", "about": "These values are gathered from the members' own records, and the series may have further members that aren't given here. A pair of members is compared in the methods that have both. The methods disagree on it if two put it in opposite orders, each by more than any stated margin, and it's otherwise too close to tell if one is within that margin. Signs are counted likewise. A percentage is null where the mean size is within the margin. Agreement between methods doesn't show that they're right.", "quantities": [{"quantity": "the whole molecule's adsorption energy, in eV", "methods_and_checks": ["Plane-wave PAW DFT on slabs in the DFT code. Learned potentials proposed the structures, r²SCAN+rVV10 converged them, and any other method is a single point on those. Energies have no zero-point terms. The fastest of the searched reactions is taken for each member, by transition-state theory at 250 °C and 10 Pa, so its sort can change along the series. No rate can exceed the gas's collisions with a site. A star marks what is bound to the surface, and an amorphous face is one small patch, whose sites may not be typical. A product can fall back until its by-product leaves, or until a further step uses it up, which is assumed to take a second. An H atom that splits off an arriving molecule on a metal is assumed not to return. This method's transition states missed our check against measurements: r²SCAN+rVV10 put 18 of 19, mostly of small molecules on silicon and metals, lower against the gas than experiments do, and was off by 0.38 eV on average (76% of their mean size, or 3.7 decades in a rate at 250 °C), and rev-vdW-DF2 by 0.30 eV (59%). A second check judged r²SCAN+rVV10's mean errors by pass marks that we fixed beforehand. Its measurements are mostly of small molecules, and its desorptions mostly of weakly bound ones, near 200 K. The 55 free-energy barriers to desorption from metals were 22% off, mostly too high, which passes, but is no better than guessing one value for all (rev-vdW-DF2 was 30% off, mostly too low, and misses). Without Au and Ag r²SCAN+rVV10's error is 32%, which would miss. The 31 on bare oxides and graphite were 18% off, which passes (rev-vdW-DF2 was 29% off, and misses). The 20 prefactors of desorption were 1.5 decades off, mostly too high, which only just passes, but is no better than guessing one value for all. The 16 free-energy barriers to a first reaction on metals were 26% off, mostly too low, which misses (rev-vdW-DF2 was 26% off, mostly too low, and misses). The 14 free-energy barriers to a layer's decomposition on metals were 51% off, mostly too high, which misses, and is no better than guessing one value for all (rev-vdW-DF2 was 50% off, and misses). The worst was four times too high, in a perfect layer that left its fragments no free site, and 3 more layers gave no value. The 10 chances that a precursor reacts at a collision were 4.2 decades off, too high in 8, which misses, and is no better than guessing one value for all (rev-vdW-DF2 was 4.0 decades off, too high in 8, and misses). About half of those references are our estimates from the dose that saturates a face, whereas the calculation is for its best site. The 12 chances that H₂ or CH₄ reacts at a collision with a metal were 1.6 decades off, too high in 12, which passes (rev-vdW-DF2 was 1.0 decades off, too high in 10, and passes). The 43 full layers' densities were 27% off, which misses. On metals the outcome was right for 42 of 43 molecules that react on heating, and 18 of 27 that leave whole, which misses. Another 5 of its slowest cases hadn't ended. No rate was checked for a precursor of Mo, Ru or Hf, on a native oxide, or for any precursor on a layer. These are calculated steps on ideal slabs, and no forecast of whether or where a film grows, even where the methods agree. A rule that we built on such steps called 22 of 50 published cases of selective deposition rightly (44%), where always saying “no selectivity” gets 25. Our H-terminated Si(100) is taken to keep all its H, but a dimer's loss of H₂ costs only 2.2 eV on average in r²SCAN+rVV10. So a hot face has some bare dimers, whose reactions are left out, and can outweigh those that are given."], "members": [{"member": "AcOH [acetic acid]", "r²SCAN+rVV10": -0.36, "rev-vdW-DF2": -0.32, "optB88-vdW": -0.42, "HSE06-D3(BJ)": -0.36, "ωB97M-V": -0.43}, {"member": "BuPO₃H₂ [butylphosphonic acid]", "r²SCAN+rVV10": -0.67, "rev-vdW-DF2": -0.65, "optB88-vdW": -0.83, "HSE06-D3(BJ)": -0.8, "ωB97M-V": -0.8}, {"member": "BuSH [butanethiol]", "r²SCAN+rVV10": -0.36, "rev-vdW-DF2": -0.38, "optB88-vdW": -0.51, "HSE06-D3(BJ)": -0.49, "ωB97M-V": -0.47}, {"member": "EtOH [ethanol]", "r²SCAN+rVV10": -0.33, "rev-vdW-DF2": -0.3, "optB88-vdW": -0.39, "HSE06-D3(BJ)": -0.33, "ωB97M-V": -0.39}, {"member": "Hacac [acetylacetone (enol)]", "r²SCAN+rVV10": -0.38, "rev-vdW-DF2": -0.35, "optB88-vdW": -0.52, "HSE06-D3(BJ)": -0.43, "ωB97M-V": -0.54}, {"member": "Si(nPr)(OMe)₃ [trimethoxy(propyl)silane]", "r²SCAN+rVV10": -0.48, "rev-vdW-DF2": -0.5, "optB88-vdW": -0.71, "HSE06-D3(BJ)": -0.63, "ωB97M-V": -0.6}, {"member": "SiMe₃(NMe₂) [(dimethylamino)trimethylsilane]", "r²SCAN+rVV10": -0.45, "rev-vdW-DF2": -0.45, "optB88-vdW": -0.61, "HSE06-D3(BJ)": -0.55, "ωB97M-V": -0.53}, {"member": "aniline", "r²SCAN+rVV10": -0.38, "rev-vdW-DF2": -0.38, "optB88-vdW": -0.5, "HSE06-D3(BJ)": -0.48, "ωB97M-V": -0.46}, {"member": "butanal", "r²SCAN+rVV10": -0.34, "rev-vdW-DF2": -0.33, "optB88-vdW": -0.46, "HSE06-D3(BJ)": -0.4, "ωB97M-V": -0.44}, {"member": "hexyne [3-hexyne]", "r²SCAN+rVV10": -0.36, "rev-vdW-DF2": -0.37, "optB88-vdW": -0.51, "HSE06-D3(BJ)": -0.47, "ωB97M-V": -0.45}, {"member": "pyridine", "r²SCAN+rVV10": -0.3, "rev-vdW-DF2": -0.28, "optB88-vdW": -0.36, "HSE06-D3(BJ)": -0.34, "ωB97M-V": -0.36}], "agreement": {"margin": 0.03, "all methods": {"on_each_member's_sign": {"agree": 11, "disagree": 0}, "on_each_pair's_order": {"agree": 32, "disagree": 3, "too_close_to_tell": 20}}, "rev-vdW-DF2 against r²SCAN+rVV10": {"on_each_member's_sign": {"agree": 11, "disagree": 0}, "on_each_pair's_order": {"agree": 35, "disagree": 0, "too_close_to_tell": 20}, "mean_difference": 0.00909, "mean_absolute_difference_as_percent_of_the_mean_size": 4.5, "mean_absolute_difference_in_changes_between_members_as_percent_of_their_mean_size": 23.9}, "optB88-vdW against r²SCAN+rVV10": {"on_each_member's_sign": {"agree": 11, "disagree": 0}, "on_each_pair's_order": {"agree": 36, "disagree": 0, "too_close_to_tell": 19}, "mean_difference": -0.128, "mean_absolute_difference_as_percent_of_the_mean_size": 32.0, "mean_absolute_difference_in_changes_between_members_as_percent_of_their_mean_size": 57.7}, "HSE06-D3(BJ) against r²SCAN+rVV10": {"on_each_member's_sign": {"agree": 11, "disagree": 0}, "on_each_pair's_order": {"agree": 34, "disagree": 0, "too_close_to_tell": 21}, "mean_difference": -0.0791, "mean_absolute_difference_as_percent_of_the_mean_size": 19.7, "mean_absolute_difference_in_changes_between_members_as_percent_of_their_mean_size": 59.9}, "ωB97M-V against r²SCAN+rVV10": {"on_each_member's_sign": {"agree": 11, "disagree": 0}, "on_each_pair's_order": {"agree": 34, "disagree": 0, "too_close_to_tell": 21}, "mean_difference": -0.0964, "mean_absolute_difference_as_percent_of_the_mean_size": 24.0, "mean_absolute_difference_in_changes_between_members_as_percent_of_their_mean_size": 35.6}}}, {"quantity": "the energy of the fastest reaction's top, from the reactants, in eV", "methods_and_checks": ["Plane-wave PAW DFT on slabs in the DFT code. Learned potentials proposed the structures, r²SCAN+rVV10 converged them, and any other method is a single point on those. Energies have no zero-point terms. The fastest of the searched reactions is taken for each member, by transition-state theory at 250 °C and 10 Pa, so its sort can change along the series. No rate can exceed the gas's collisions with a site. A star marks what is bound to the surface, and an amorphous face is one small patch, whose sites may not be typical. A product can fall back until its by-product leaves, or until a further step uses it up, which is assumed to take a second. An H atom that splits off an arriving molecule on a metal is assumed not to return. This method's transition states missed our check against measurements: r²SCAN+rVV10 put 18 of 19, mostly of small molecules on silicon and metals, lower against the gas than experiments do, and was off by 0.38 eV on average (76% of their mean size, or 3.7 decades in a rate at 250 °C), and rev-vdW-DF2 by 0.30 eV (59%). A second check judged r²SCAN+rVV10's mean errors by pass marks that we fixed beforehand. Its measurements are mostly of small molecules, and its desorptions mostly of weakly bound ones, near 200 K. The 55 free-energy barriers to desorption from metals were 22% off, mostly too high, which passes, but is no better than guessing one value for all (rev-vdW-DF2 was 30% off, mostly too low, and misses). Without Au and Ag r²SCAN+rVV10's error is 32%, which would miss. The 31 on bare oxides and graphite were 18% off, which passes (rev-vdW-DF2 was 29% off, and misses). The 20 prefactors of desorption were 1.5 decades off, mostly too high, which only just passes, but is no better than guessing one value for all. The 16 free-energy barriers to a first reaction on metals were 26% off, mostly too low, which misses (rev-vdW-DF2 was 26% off, mostly too low, and misses). The 14 free-energy barriers to a layer's decomposition on metals were 51% off, mostly too high, which misses, and is no better than guessing one value for all (rev-vdW-DF2 was 50% off, and misses). The worst was four times too high, in a perfect layer that left its fragments no free site, and 3 more layers gave no value. The 10 chances that a precursor reacts at a collision were 4.2 decades off, too high in 8, which misses, and is no better than guessing one value for all (rev-vdW-DF2 was 4.0 decades off, too high in 8, and misses). About half of those references are our estimates from the dose that saturates a face, whereas the calculation is for its best site. The 12 chances that H₂ or CH₄ reacts at a collision with a metal were 1.6 decades off, too high in 12, which passes (rev-vdW-DF2 was 1.0 decades off, too high in 10, and passes). The 43 full layers' densities were 27% off, which misses. On metals the outcome was right for 42 of 43 molecules that react on heating, and 18 of 27 that leave whole, which misses. Another 5 of its slowest cases hadn't ended. No rate was checked for a precursor of Mo, Ru or Hf, on a native oxide, or for any precursor on a layer. These are calculated steps on ideal slabs, and no forecast of whether or where a film grows, even where the methods agree. A rule that we built on such steps called 22 of 50 published cases of selective deposition rightly (44%), where always saying “no selectivity” gets 25. Our H-terminated Si(100) is taken to keep all its H, but a dimer's loss of H₂ costs only 2.2 eV on average in r²SCAN+rVV10. So a hot face has some bare dimers, whose reactions are left out, and can outweigh those that are given."], "members": [{"member": "AcOH [acetic acid]", "note": "Si–H* + AcOH → Si–OAc* + H₂.", "r²SCAN+rVV10": 0.74, "rev-vdW-DF2": 0.73, "optB88-vdW": 0.7, "HSE06-D3(BJ)": 0.83, "ωB97M-V": 0.99}, {"member": "BuPO₃H₂ [butylphosphonic acid]", "note": "Si–H* + BuPO₃H₂ → Si–O₂P(OH)Bu* + H₂.", "r²SCAN+rVV10": 0.16, "rev-vdW-DF2": 0.17, "optB88-vdW": 0.04, "HSE06-D3(BJ)": 0.11, "ωB97M-V": 0.35}, {"member": "BuSH [butanethiol]", "note": "BuSH → SBu* + H*, by S–H scission, opening one of the face's Si–Si bonds.", "r²SCAN+rVV10": 1.03, "rev-vdW-DF2": 0.92, "optB88-vdW": 0.83, "HSE06-D3(BJ)": 0.87, "ωB97M-V": 1.06}, {"member": "EtOH [ethanol]", "note": "EtOH → OEt* + H*, by O–H scission, opening one of the face's Si–Si bonds.", "r²SCAN+rVV10": 0.82, "rev-vdW-DF2": 0.77, "optB88-vdW": 0.71, "HSE06-D3(BJ)": 0.8, "ωB97M-V": 0.86}, {"member": "Hacac [acetylacetone (enol)]", "note": "Si–H* + Hacac → Si–acac* + H₂. A stretch of its way has no located saddle, and a higher one may lie there. ", "r²SCAN+rVV10": 0.9, "rev-vdW-DF2": 0.89, "optB88-vdW": 0.77, "HSE06-D3(BJ)": 0.95, "ωB97M-V": 1.07}, {"member": "Si(nPr)(OMe)₃ [trimethoxy(propyl)silane]", "note": "Si–H* + Si(nPr)(OMe)₃ → Si–OMe* + SiH(nPr)(OMe)₂.", "r²SCAN+rVV10": 0.76, "rev-vdW-DF2": 0.74, "optB88-vdW": 0.61, "HSE06-D3(BJ)": 0.65, "ωB97M-V": 0.75}, {"member": "SiMe₃(NMe₂) [(dimethylamino)trimethylsilane]", "note": "Si–H* + SiMe₃(NMe₂) → Si–SiMe₃* + HNMe₂.", "r²SCAN+rVV10": 0.77, "rev-vdW-DF2": 0.7, "optB88-vdW": 0.62, "HSE06-D3(BJ)": 0.53, "ωB97M-V": 0.78}, {"member": "aniline", "note": "aniline → NHPh* + H*, by N–H scission, opening one of the face's Si–Si bonds. One of its bonds parts where no saddle was located, so its saddle is that of another stage.", "r²SCAN+rVV10": 0.71, "rev-vdW-DF2": 0.65, "optB88-vdW": 0.54, "HSE06-D3(BJ)": 0.54, "ωB97M-V": 0.59}, {"member": "butanal", "note": "Si–H* + butanal → Si–(butanal·H)*.", "r²SCAN+rVV10": 0.75, "rev-vdW-DF2": 0.73, "optB88-vdW": 0.68, "HSE06-D3(BJ)": 0.77, "ωB97M-V": 0.87}, {"member": "hexyne [3-hexyne]", "note": "Si–H* + hexyne → Si–(hexyne·H)*. Its saddle is DFT's version of a proposed path's top, and wasn't joined to the reactants and the product, so a higher one may lie on the way.", "r²SCAN+rVV10": 0.85, "rev-vdW-DF2": 0.75, "optB88-vdW": 0.71, "HSE06-D3(BJ)": 0.87, "ωB97M-V": 1.43}, {"member": "pyridine", "note": "pyridine → C₅H₅N*, with new covalent bonds.", "r²SCAN+rVV10": 0.61, "rev-vdW-DF2": 0.53, "optB88-vdW": 0.45, "HSE06-D3(BJ)": 0.52}], "agreement": {"margin": 0.03, "all methods": {"on_each_member's_sign": {"agree": 11, "disagree": 0}, "on_each_pair's_order": {"agree": 35, "disagree": 4, "too_close_to_tell": 16}}, "rev-vdW-DF2 against r²SCAN+rVV10": {"on_each_member's_sign": {"agree": 11, "disagree": 0}, "on_each_pair's_order": {"agree": 42, "disagree": 0, "too_close_to_tell": 13}, "mean_difference": -0.0473, "mean_absolute_difference_as_percent_of_the_mean_size": 6.7, "mean_absolute_difference_in_changes_between_members_as_percent_of_their_mean_size": 21.4}, "optB88-vdW against r²SCAN+rVV10": {"on_each_member's_sign": {"agree": 11, "disagree": 0}, "on_each_pair's_order": {"agree": 43, "disagree": 0, "too_close_to_tell": 12}, "mean_difference": -0.131, "mean_absolute_difference_as_percent_of_the_mean_size": 17.8, "mean_absolute_difference_in_changes_between_members_as_percent_of_their_mean_size": 23.4}, "HSE06-D3(BJ) against r²SCAN+rVV10": {"on_each_member's_sign": {"agree": 11, "disagree": 0}, "on_each_pair's_order": {"agree": 40, "disagree": 1, "too_close_to_tell": 14}, "mean_difference": -0.06, "mean_absolute_difference_as_percent_of_the_mean_size": 12.6, "mean_absolute_difference_in_changes_between_members_as_percent_of_their_mean_size": 55.6}, "ωB97M-V against r²SCAN+rVV10": {"on_each_member's_sign": {"agree": 10, "disagree": 0}, "on_each_pair's_order": {"agree": 32, "disagree": 3, "too_close_to_tell": 10}, "mean_difference": 0.126, "mean_absolute_difference_as_percent_of_the_mean_size": 20.3, "mean_absolute_difference_in_changes_between_members_as_percent_of_their_mean_size": 95.9}}}, {"quantity": "the fastest reaction's barrier from the bound molecule, in eV", "methods_and_checks": ["Plane-wave PAW DFT on slabs in the DFT code. Learned potentials proposed the structures, r²SCAN+rVV10 converged them, and any other method is a single point on those. Energies have no zero-point terms. The fastest of the searched reactions is taken for each member, by transition-state theory at 250 °C and 10 Pa, so its sort can change along the series. No rate can exceed the gas's collisions with a site. A star marks what is bound to the surface, and an amorphous face is one small patch, whose sites may not be typical. A product can fall back until its by-product leaves, or until a further step uses it up, which is assumed to take a second. An H atom that splits off an arriving molecule on a metal is assumed not to return. This method's transition states missed our check against measurements: r²SCAN+rVV10 put 18 of 19, mostly of small molecules on silicon and metals, lower against the gas than experiments do, and was off by 0.38 eV on average (76% of their mean size, or 3.7 decades in a rate at 250 °C), and rev-vdW-DF2 by 0.30 eV (59%). A second check judged r²SCAN+rVV10's mean errors by pass marks that we fixed beforehand. Its measurements are mostly of small molecules, and its desorptions mostly of weakly bound ones, near 200 K. The 55 free-energy barriers to desorption from metals were 22% off, mostly too high, which passes, but is no better than guessing one value for all (rev-vdW-DF2 was 30% off, mostly too low, and misses). Without Au and Ag r²SCAN+rVV10's error is 32%, which would miss. The 31 on bare oxides and graphite were 18% off, which passes (rev-vdW-DF2 was 29% off, and misses). The 20 prefactors of desorption were 1.5 decades off, mostly too high, which only just passes, but is no better than guessing one value for all. The 16 free-energy barriers to a first reaction on metals were 26% off, mostly too low, which misses (rev-vdW-DF2 was 26% off, mostly too low, and misses). The 14 free-energy barriers to a layer's decomposition on metals were 51% off, mostly too high, which misses, and is no better than guessing one value for all (rev-vdW-DF2 was 50% off, and misses). The worst was four times too high, in a perfect layer that left its fragments no free site, and 3 more layers gave no value. The 10 chances that a precursor reacts at a collision were 4.2 decades off, too high in 8, which misses, and is no better than guessing one value for all (rev-vdW-DF2 was 4.0 decades off, too high in 8, and misses). About half of those references are our estimates from the dose that saturates a face, whereas the calculation is for its best site. The 12 chances that H₂ or CH₄ reacts at a collision with a metal were 1.6 decades off, too high in 12, which passes (rev-vdW-DF2 was 1.0 decades off, too high in 10, and passes). The 43 full layers' densities were 27% off, which misses. On metals the outcome was right for 42 of 43 molecules that react on heating, and 18 of 27 that leave whole, which misses. Another 5 of its slowest cases hadn't ended. No rate was checked for a precursor of Mo, Ru or Hf, on a native oxide, or for any precursor on a layer. These are calculated steps on ideal slabs, and no forecast of whether or where a film grows, even where the methods agree. A rule that we built on such steps called 22 of 50 published cases of selective deposition rightly (44%), where always saying “no selectivity” gets 25. Our H-terminated Si(100) is taken to keep all its H, but a dimer's loss of H₂ costs only 2.2 eV on average in r²SCAN+rVV10. So a hot face has some bare dimers, whose reactions are left out, and can outweigh those that are given."], "members": [{"member": "AcOH [acetic acid]", "note": "Si–H* + AcOH → Si–OAc* + H₂.", "r²SCAN+rVV10": 1.1, "rev-vdW-DF2": 1.06, "optB88-vdW": 1.12, "HSE06-D3(BJ)": 1.19, "ωB97M-V": 1.42}, {"member": "BuPO₃H₂ [butylphosphonic acid]", "note": "Si–H* + BuPO₃H₂ → Si–O₂P(OH)Bu* + H₂.", "r²SCAN+rVV10": 0.83, "rev-vdW-DF2": 0.82, "optB88-vdW": 0.88, "HSE06-D3(BJ)": 0.91, "ωB97M-V": 1.15}, {"member": "BuSH [butanethiol]", "note": "BuSH → SBu* + H*, by S–H scission, opening one of the face's Si–Si bonds.", "r²SCAN+rVV10": 1.4, "rev-vdW-DF2": 1.31, "optB88-vdW": 1.34, "HSE06-D3(BJ)": 1.37, "ωB97M-V": 1.54}, {"member": "EtOH [ethanol]", "note": "EtOH → OEt* + H*, by O–H scission, opening one of the face's Si–Si bonds.", "r²SCAN+rVV10": 1.15, "rev-vdW-DF2": 1.07, "optB88-vdW": 1.1, "HSE06-D3(BJ)": 1.13, "ωB97M-V": 1.24}, {"member": "Hacac [acetylacetone (enol)]", "note": "Si–H* + Hacac → Si–acac* + H₂. A stretch of its way has no located saddle, and a higher one may lie there. ", "r²SCAN+rVV10": 1.28, "rev-vdW-DF2": 1.25, "optB88-vdW": 1.29, "HSE06-D3(BJ)": 1.38, "ωB97M-V": 1.61}, {"member": "Si(nPr)(OMe)₃ [trimethoxy(propyl)silane]", "note": "Si–H* + Si(nPr)(OMe)₃ → Si–OMe* + SiH(nPr)(OMe)₂.", "r²SCAN+rVV10": 1.24, "rev-vdW-DF2": 1.25, "optB88-vdW": 1.32, "HSE06-D3(BJ)": 1.28, "ωB97M-V": 1.36}, {"member": "SiMe₃(NMe₂) [(dimethylamino)trimethylsilane]", "note": "Si–H* + SiMe₃(NMe₂) → Si–SiMe₃* + HNMe₂.", "r²SCAN+rVV10": 1.22, "rev-vdW-DF2": 1.15, "optB88-vdW": 1.23, "HSE06-D3(BJ)": 1.08, "ωB97M-V": 1.31}, {"member": "aniline", "note": "aniline → NHPh* + H*, by N–H scission, opening one of the face's Si–Si bonds. One of its bonds parts where no saddle was located, so its saddle is that of another stage.", "r²SCAN+rVV10": 1.08, "rev-vdW-DF2": 1.03, "optB88-vdW": 1.04, "HSE06-D3(BJ)": 1.02, "ωB97M-V": 1.05}, {"member": "butanal", "note": "Si–H* + butanal → Si–(butanal·H)*.", "r²SCAN+rVV10": 1.09, "rev-vdW-DF2": 1.07, "optB88-vdW": 1.14, "HSE06-D3(BJ)": 1.16, "ωB97M-V": 1.31}, {"member": "hexyne [3-hexyne]", "note": "Si–H* + hexyne → Si–(hexyne·H)*. Its saddle is DFT's version of a proposed path's top, and wasn't joined to the reactants and the product, so a higher one may lie on the way.", "r²SCAN+rVV10": 1.21, "rev-vdW-DF2": 1.12, "optB88-vdW": 1.22, "HSE06-D3(BJ)": 1.34, "ωB97M-V": 1.88}, {"member": "pyridine", "note": "pyridine → C₅H₅N*, with new covalent bonds.", "r²SCAN+rVV10": 0.91, "rev-vdW-DF2": 0.81, "optB88-vdW": 0.81, "HSE06-D3(BJ)": 0.87}], "agreement": {"margin": 0.03, "all methods": {"on_each_member's_sign": {"agree": 11, "disagree": 0}, "on_each_pair's_order": {"agree": 36, "disagree": 12, "too_close_to_tell": 7}}, "rev-vdW-DF2 against r²SCAN+rVV10": {"on_each_member's_sign": {"agree": 11, "disagree": 0}, "on_each_pair's_order": {"agree": 45, "disagree": 0, "too_close_to_tell": 10}, "mean_difference": -0.0518, "mean_absolute_difference_as_percent_of_the_mean_size": 4.7, "mean_absolute_difference_in_changes_between_members_as_percent_of_their_mean_size": 23.4}, "optB88-vdW against r²SCAN+rVV10": {"on_each_member's_sign": {"agree": 11, "disagree": 0}, "on_each_pair's_order": {"agree": 44, "disagree": 2, "too_close_to_tell": 9}, "mean_difference": -0.00182, "mean_absolute_difference_as_percent_of_the_mean_size": 3.8, "mean_absolute_difference_in_changes_between_members_as_percent_of_their_mean_size": 34.0}, "HSE06-D3(BJ) against r²SCAN+rVV10": {"on_each_member's_sign": {"agree": 11, "disagree": 0}, "on_each_pair's_order": {"agree": 41, "disagree": 5, "too_close_to_tell": 9}, "mean_difference": 0.02, "mean_absolute_difference_as_percent_of_the_mean_size": 6.4, "mean_absolute_difference_in_changes_between_members_as_percent_of_their_mean_size": 51.9}, "ωB97M-V against r²SCAN+rVV10": {"on_each_member's_sign": {"agree": 10, "disagree": 0}, "on_each_pair's_order": {"agree": 30, "disagree": 8, "too_close_to_tell": 7}, "mean_difference": 0.227, "mean_absolute_difference_as_percent_of_the_mean_size": 20.1, "mean_absolute_difference_in_changes_between_members_as_percent_of_their_mean_size": 127.4}}}, {"quantity": "the fastest reaction's effective free-energy barrier G at 250 °C and 10 Pa, in eV, such that its rate for a site is (kT/h) exp(−G/kT)", "methods_and_checks": ["Plane-wave PAW DFT on slabs in the DFT code. Learned potentials proposed the structures, r²SCAN+rVV10 converged them, and any other method is a single point on those. Energies have no zero-point terms. The fastest of the searched reactions is taken for each member, by transition-state theory at 250 °C and 10 Pa, so its sort can change along the series. No rate can exceed the gas's collisions with a site. A star marks what is bound to the surface, and an amorphous face is one small patch, whose sites may not be typical. A product can fall back until its by-product leaves, or until a further step uses it up, which is assumed to take a second. An H atom that splits off an arriving molecule on a metal is assumed not to return. This method's transition states missed our check against measurements: r²SCAN+rVV10 put 18 of 19, mostly of small molecules on silicon and metals, lower against the gas than experiments do, and was off by 0.38 eV on average (76% of their mean size, or 3.7 decades in a rate at 250 °C), and rev-vdW-DF2 by 0.30 eV (59%). A second check judged r²SCAN+rVV10's mean errors by pass marks that we fixed beforehand. Its measurements are mostly of small molecules, and its desorptions mostly of weakly bound ones, near 200 K. The 55 free-energy barriers to desorption from metals were 22% off, mostly too high, which passes, but is no better than guessing one value for all (rev-vdW-DF2 was 30% off, mostly too low, and misses). Without Au and Ag r²SCAN+rVV10's error is 32%, which would miss. The 31 on bare oxides and graphite were 18% off, which passes (rev-vdW-DF2 was 29% off, and misses). The 20 prefactors of desorption were 1.5 decades off, mostly too high, which only just passes, but is no better than guessing one value for all. The 16 free-energy barriers to a first reaction on metals were 26% off, mostly too low, which misses (rev-vdW-DF2 was 26% off, mostly too low, and misses). The 14 free-energy barriers to a layer's decomposition on metals were 51% off, mostly too high, which misses, and is no better than guessing one value for all (rev-vdW-DF2 was 50% off, and misses). The worst was four times too high, in a perfect layer that left its fragments no free site, and 3 more layers gave no value. The 10 chances that a precursor reacts at a collision were 4.2 decades off, too high in 8, which misses, and is no better than guessing one value for all (rev-vdW-DF2 was 4.0 decades off, too high in 8, and misses). About half of those references are our estimates from the dose that saturates a face, whereas the calculation is for its best site. The 12 chances that H₂ or CH₄ reacts at a collision with a metal were 1.6 decades off, too high in 12, which passes (rev-vdW-DF2 was 1.0 decades off, too high in 10, and passes). The 43 full layers' densities were 27% off, which misses. On metals the outcome was right for 42 of 43 molecules that react on heating, and 18 of 27 that leave whole, which misses. Another 5 of its slowest cases hadn't ended. No rate was checked for a precursor of Mo, Ru or Hf, on a native oxide, or for any precursor on a layer. These are calculated steps on ideal slabs, and no forecast of whether or where a film grows, even where the methods agree. A rule that we built on such steps called 22 of 50 published cases of selective deposition rightly (44%), where always saying “no selectivity” gets 25. Our H-terminated Si(100) is taken to keep all its H, but a dimer's loss of H₂ costs only 2.2 eV on average in r²SCAN+rVV10. So a hot face has some bare dimers, whose reactions are left out, and can outweigh those that are given."], "members": [{"member": "AcOH [acetic acid]", "note": "Si–H* + AcOH → Si–OAc* + H₂. In r²SCAN+rVV10 that rate is 10^-6.5 s⁻¹.", "r²SCAN+rVV10": 2.03, "rev-vdW-DF2": 2.02, "optB88-vdW": 1.99, "HSE06-D3(BJ)": 2.12, "ωB97M-V": 2.28}, {"member": "BuPO₃H₂ [butylphosphonic acid]", "note": "Si–H* + BuPO₃H₂ → Si–O₂P(OH)Bu* + H₂. In r²SCAN+rVV10 that rate is 10^-3.8 s⁻¹.", "r²SCAN+rVV10": 1.75, "rev-vdW-DF2": 1.75, "optB88-vdW": 1.63, "HSE06-D3(BJ)": 1.69, "ωB97M-V": 1.93}, {"member": "BuSH [butanethiol]", "note": "BuSH → SBu* + H*, by S–H scission, opening one of the face's Si–Si bonds. In r²SCAN+rVV10 that rate is 10^-10.7 s⁻¹.", "r²SCAN+rVV10": 2.46, "rev-vdW-DF2": 2.35, "optB88-vdW": 2.26, "HSE06-D3(BJ)": 2.3, "ωB97M-V": 2.49}, {"member": "EtOH [ethanol]", "note": "EtOH → OEt* + H*, by O–H scission, opening one of the face's Si–Si bonds. In r²SCAN+rVV10 that rate is 10^-7.8 s⁻¹.", "r²SCAN+rVV10": 2.16, "rev-vdW-DF2": 2.12, "optB88-vdW": 2.05, "HSE06-D3(BJ)": 2.15, "ωB97M-V": 2.2}, {"member": "Hacac [acetylacetone (enol)]", "note": "Si–H* + Hacac → Si–acac* + H₂. A stretch of its way has no located saddle, and a higher one may lie there. In r²SCAN+rVV10 that rate is 10^-9.0 s⁻¹.", "r²SCAN+rVV10": 2.29, "rev-vdW-DF2": 2.28, "optB88-vdW": 2.16, "HSE06-D3(BJ)": 2.34, "ωB97M-V": 2.46}, {"member": "Si(nPr)(OMe)₃ [trimethoxy(propyl)silane]", "note": "Si–H* + Si(nPr)(OMe)₃ → Si–OMe* + SiH(nPr)(OMe)₂. In r²SCAN+rVV10 that rate is 10^-12.4 s⁻¹.", "r²SCAN+rVV10": 2.64, "rev-vdW-DF2": 2.62, "optB88-vdW": 2.49, "HSE06-D3(BJ)": 2.53, "ωB97M-V": 2.63}, {"member": "SiMe₃(NMe₂) [(dimethylamino)trimethylsilane]", "note": "Si–H* + SiMe₃(NMe₂) → Si–SiMe₃* + HNMe₂. In r²SCAN+rVV10 that rate is 10^-11.4 s⁻¹.", "r²SCAN+rVV10": 2.53, "rev-vdW-DF2": 2.46, "optB88-vdW": 2.39, "HSE06-D3(BJ)": 2.29, "ωB97M-V": 2.54}, {"member": "aniline", "note": "aniline → NHPh* + H*, by N–H scission, opening one of the face's Si–Si bonds. One of its bonds parts where no saddle was located, so its saddle is that of another stage. In r²SCAN+rVV10 that rate is 10^-8.5 s⁻¹.", "r²SCAN+rVV10": 2.23, "rev-vdW-DF2": 2.19, "optB88-vdW": 2.06, "HSE06-D3(BJ)": 2.1, "ωB97M-V": 2.11}, {"member": "butanal", "note": "Si–H* + butanal → Si–(butanal·H)*. In r²SCAN+rVV10 that rate is 10^-8.4 s⁻¹.", "r²SCAN+rVV10": 2.23, "rev-vdW-DF2": 2.21, "optB88-vdW": 2.16, "HSE06-D3(BJ)": 2.24, "ωB97M-V": 2.35}, {"member": "hexyne [3-hexyne]", "note": "Si–H* + hexyne → Si–(hexyne·H)*. Its saddle is DFT's version of a proposed path's top, and wasn't joined to the reactants and the product, so a higher one may lie on the way. In r²SCAN+rVV10 that rate is 10^-8.8 s⁻¹.", "r²SCAN+rVV10": 2.27, "rev-vdW-DF2": 2.16, "optB88-vdW": 2.12, "HSE06-D3(BJ)": 2.28, "ωB97M-V": 2.85}, {"member": "pyridine", "note": "pyridine → C₅H₅N*, with new covalent bonds. No value is given, since a reaction is crossed far faster than any lasts, so that the rate would rest on what happens next."}], "agreement": {"margin": 0.05, "all methods": {"on_each_member's_sign": {"agree": 10, "disagree": 0}, "on_each_pair's_order": {"agree": 29, "disagree": 7, "too_close_to_tell": 9}}, "rev-vdW-DF2 against r²SCAN+rVV10": {"on_each_member's_sign": {"agree": 10, "disagree": 0}, "on_each_pair's_order": {"agree": 40, "disagree": 0, "too_close_to_tell": 5}, "mean_difference": -0.043, "mean_absolute_difference_as_percent_of_the_mean_size": 1.9, "mean_absolute_difference_in_changes_between_members_as_percent_of_their_mean_size": 15.6}, "optB88-vdW against r²SCAN+rVV10": {"on_each_member's_sign": {"agree": 10, "disagree": 0}, "on_each_pair's_order": {"agree": 39, "disagree": 0, "too_close_to_tell": 6}, "mean_difference": -0.128, "mean_absolute_difference_as_percent_of_the_mean_size": 5.7, "mean_absolute_difference_in_changes_between_members_as_percent_of_their_mean_size": 18.4}, "HSE06-D3(BJ) against r²SCAN+rVV10": {"on_each_member's_sign": {"agree": 10, "disagree": 0}, "on_each_pair's_order": {"agree": 32, "disagree": 0, "too_close_to_tell": 13}, "mean_difference": -0.055, "mean_absolute_difference_as_percent_of_the_mean_size": 3.9, "mean_absolute_difference_in_changes_between_members_as_percent_of_their_mean_size": 42.0}, "ωB97M-V against r²SCAN+rVV10": {"on_each_member's_sign": {"agree": 10, "disagree": 0}, "on_each_pair's_order": {"agree": 33, "disagree": 6, "too_close_to_tell": 6}, "mean_difference": 0.125, "mean_absolute_difference_as_percent_of_the_mean_size": 6.7, "mean_absolute_difference_in_changes_between_members_as_percent_of_their_mean_size": 71.6}}}]}